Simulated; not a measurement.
{"formula": "CoFeGe2O6", "space_group": "C2/c", "property": "altermagnetism and spin splitting", "method": {"name": "r²SCAN+U (U = 2.3 eV on Co and 2.5 eV on Fe)", "program": "dft", "known_error": "Its classing of a given order agreed with a second analysis for all 137 antiferromagnets in our tests, so it is as sure as the calculated order and structure."}, "notes": ["The remaining notes are on the crystal's structure and ground state.", "In our tests on oxides, the gap in r²SCAN with a U missed measured ones by 0.5 eV on average, and was about as often too wide as too narrow.", "r²SCAN+U can choose the wrong magnetic order, or give one to a crystal that really has none."], "values": {"is_altermagnet": false, "largest_spin_moment_within_a_sphere_μB": 3.47}, "structure": {"cell": {"a": 9.689, "b": 9.121, "c": 5.178, "beta": 100.49}, "sites": [["Co", "4e", 0, 0.2286, 0.25], ["Fe", "4e", 0, 0.5904, 0.25], ["Ge", "8f", 0.1976, 0.0937, 0.7855], ["O", "8f", 0.1156, 0.2413, 0.6168], ["O", "8f", 0.1194, 0.4071, 0.1411], ["O", "8f", 0.1393, 0.0671, 0.0937]], "relaxed_in": "r²SCAN+U (U = 2.3 eV on Co and 2.5 eV on Fe)", "starting_structure": "a calculated one from the Alexandria database"}, "ground_state": {"method": "r²SCAN+U", "program": "dft", "energy_above_hull_meV_per_atom": 14, "magnetic_order": "antiferromagnetic"}, "notes_on_the_results": {"notes": ["In the calculated order, spins are parallel out to 4.91 Å, and opposed in all of the Co–Fe pairs at 5.01 Å and in all of the Co–Co pairs at 5.07 Å. The real crystal's pattern can be another.", "It isn't an altermagnet, since a translation takes one spin's atoms to the other's, which makes the two spins' bands the same at every k-point. None of the orders that were searched is one."]}}